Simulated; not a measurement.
{"formula": "AgBi(SeO4)2", "space_group": "I-4", "property": "band gap under pressure", "method": {"name": "r²SCAN, from cells of slightly less and more volume with the shape and atoms relaxed, at 0 K", "program": "dft", "known_error": "In our tests of r²SCAN on nine mostly stiff crystals without moments, the gap's dE/d ln V was on average 1.0 eV from the measured one and its dE/dP 7 meV per GPa, though a soft crystal's error per GPa can be many times that."}, "notes": ["The slopes leave out spin–orbit coupling, which can change them.", "The remaining notes are on the crystal's structure and ground state.", "r²SCAN puts Cu's and Ag's filled d levels too high, so such a compound's gap is typically 0.8 to 1.5 eV too narrow, and can close.", "With spin–orbit coupling a gap in r²SCAN is usually too narrow, so it needn't be nearer the real one than the gap without."], "caution": "Some of these results are doubtful; see the notes after them.", "values": {"gap_slope_with_pressure_meV_per_GPa": 16.2, "gap_slope_with_log_volume_eV": -1.59, "least_direct_gap_slope_with_log_volume_eV": -1.38, "hydrostatic_bulk_modulus_GPa": 98.4}, "structure": {"cell": {"a": 5.12, "c": 11.748}, "sites": [["Ag", "2a", 0, 0, 0], ["Bi", "2c", 0, 0.5, 0.25], ["Se", "2b", 0, 0, 0.5], ["Se", "2d", 0, 0.5, 0.75], ["O", "8g", 0.1276, 0.2372, 0.4216], ["O", "8g", 0.1349, 0.7391, 0.8247]], "relaxed_in": "r²SCAN", "starting_structure": "a calculated one, made by putting other elements into a structure from the Materials Project or the Crystallography Open Database and relaxing it with the learned potential PET-OMat"}, "ground_state": {"method": "r²SCAN", "program": "dft", "energy_above_hull_meV_per_atom": 0, "band_gap_eV": 2.4, "band_gap_with_spin_orbit_eV": 1.74, "magnetic_order": "none"}, "notes_on_the_results": {"notes": ["With 2% less and more volume (steps of 0.02 in ln V), and the shape and atoms relaxed, the pressure changes by +2.07 and −1.86 GPa, which is a bulk modulus of 98.4 GPa. Each 1% of volume changes a by 0.27% and c by 0.46%.", "The r²SCAN gap changes by +31 meV when squeezed and by −32 meV when stretched, so dE/d ln V is −1.59 eV and dE/dP is 16.2 meV per GPa.", "The least direct gap changes by +26 meV when squeezed and by −29 meV when stretched, so its dE/d ln V is −1.38 eV and its dE/dP is 14.0 meV per GPa.", "In this method a strain lowers the structure's energy, so it is mechanically unstable, and these results are for it with its symmetry kept."]}, "run_times": {"this_property": ["r²SCAN relaxation in a fixed cell, 5 runs (12 atoms, 256 k-points): from 13 s (1 step) to 40 s (4 steps) on 16 vCPUs (Intel Xeon), summing to 2.0 min.", "r²SCAN single point with band energies, 3 runs (12 atoms, 75 k-points, bands at 26 k-points): 15 to 22 s each on 4 vCPUs (Intel Xeon), summing to 56 s.", "Together these used 35 vCPU-minutes."]}}